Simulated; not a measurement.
{"material": "amorphous SiO₂/largely crystalline HfO₂ with an oxide layer of 75% Ce and 25% Al", "family": "dipole layers between amorphous silica and largely crystalline hafnia", "design": {"dopant": "Al", "codopant": "Ce", "share": 75}, "added_cations_1e14_per_cm2": {"Al": 1.81, "Ce": 5.44}, "method": "Learned potentials made this structure. NEP89 quenched the two films, and PET-MAD relaxed them, and then, with every mass set to 25 u, melted the middle of the stack at 5000 K, held it at 3200 K for 4.5 ps, cooled it to 1400 K in 9 ps and then to 100 K, and relaxed it. r²SCAN at 500 eV (PAW, Γ point, dipole correction) then relaxed it for up to 12 steps, towards 0.12 eV/Å. Atoms tagged 0 stayed where the potentials put them, and those tagged 2 moved as one body. The undoped stacks' and crystalline oxides' values were calculated beforehand in the DFT code, with the same PAW files. A threshold shift is the vacuum step of a blank, which is the same stack with a layer of HfO₂, less this stack's.", "check_against_measurements": "This method missed its check: for six elements, differences between mean shifts were 0.32 V off, where 0.25 was allowed and predicting no change gives 0.44. That supports a large change's direction, and not its size. The other quantities are unchecked. Measured with Al alone, in other stacks: +40 mV for each 10¹⁴/cm² (Suarez-Segovia et al., IEEE Electron Device Letters), and +0.12 V for 0.56 nm of its oxide (Zheng et al., IEEE Transactions on Electron Devices, 2022). No measured shift was compared for Ce.", "limits": "There is no silicon channel, gate metal or fixed charge, and the layer was put at the interface by hand. The potentials have no explicit long-range electrostatics. PET-MAD's energies favour large dipoles more than r²SCAN's do, so it probably exaggerates differences between layers. The slab's free faces can set its gap. The melt's height is fixed by an assumed volume for each oxide, which the added thickness mostly repeats.", "note": "This is one small glass. Its step scatters from glass to glass by 0.6 to 1.2 V, depending on the layer, so only the mean of many is a prediction. A state's shares are as the DFT code divides it among the atoms, and another division would give other shares.", "zero_of_the_shifts": "The blank only adds HfO₂ to HfO₂, which should shift nothing, yet its vacuum step lies 0.26 ± 0.05 V from that of the stack with no layer, for an unknown cause. So the zero of these shifts is unsure by about that much, and those from the blank were mostly more negative than the measured ones.", "threshold_shift_of_all_cells_V": {"mean": -0.369, "standard_error": 0.062, "cells": 121, "mean_from_the_stack_with_no_layer": -0.102}, "r2SCAN": {"vacuum_step_hafnia_less_silica_eV": -1.51, "slab_gap_eV": 1.599, "highest_filled_state_shares": {"O": 0.95, "Si": 0.0, "Hf": 0.04, "Al": 0.0, "Ce": 0.0}, "lowest_empty_state_shares": {"O": 0.04, "Si": 0.0, "Hf": 0.0, "Al": 0.0, "Ce": 0.96}, "threshold_shift_V": 0.171, "largest_force_left_eV_per_angstrom": 0.119, "dopants": {"Al": {"effective_coordination_number": 3.94, "oxygen_bond_angstrom": 1.754, "share_of_its_oxygens_on_Si": 0.38, "share_of_its_oxygens_on_Hf": 0.38}, "Ce": {"effective_coordination_number": 3.82, "oxygen_bond_angstrom": 2.133, "share_of_its_oxygens_on_Si": 0.57, "share_of_its_oxygens_on_Hf": 0.29}}, "Si_O_Si_bridges": 40, "oxygens_on_one_Si": 16, "O_O_bonds": 0}, "structure_from_the_learned_potentials": {"cell_angstrom": [10.5, 10.5, 30.0], "elements": "O Si O O O O Si O O O Si O O O Si O O Si O Si O Si O O O Si O Si Si O Si Si O O O O Si O O O O O Si O O O O O Si Si Si Si O O O O O O O O Si O O Si Si Si O O Si O Si O Hf O O O Hf Hf Hf O O O Hf Hf O O O Hf Hf O O Hf O O O O Hf O O Hf Hf Hf O O O O O O Hf O Hf O O O O O Hf O Hf Hf O Hf O Hf O O O O O O Hf O Hf O O O O O Hf Hf O O O O Al O O Ce Ce O O Ce O O Ce O Al O O O O O O O O Ce Ce", "tags": "10101111011001011011101010001011110111000010000100101010010000010110110022222221112212211212111112211222112221112121212121212121221122121211121111111111111111111111111", "positions_angstrom": [[8.277, 1.645, 11.53], [9.276, 6.598, 9.156], [0.672, 1.817, 11.059], [2.996, 5.014, 5.439], [8.506, 2.021, 16.359], [4.166, 4.089, 18.89], [0.3, 4.961, 13.752], [7.798, 2.912, 13.894], [1.563, 6.036, 7.17], [8.722, 6.373, 10.654], [0.072, 10.298, 14.011], [9.256, 2.443, 7.724], [2.486, 1.594, 9.164], [9.518, 0.118, 9.906], [8.118, 1.306, 7.613], [5.872, 5.006, 13.221], [7.661, 4.112, 11.551], [5.619, 5.34, 8.71], [3.402, 8.723, 11.795], [3.073, 9.941, 10.78], [5.901, 2.028, 12.249], [3.418, 9.474, 7.693], [3.72, 0.76, 11.5], [8.483, 7.932, 8.638], [4.387, 0.516, 14.025], [4.455, 5.193, 6.142], [5.246, 6.572, 5.78], [1.819, 4.564, 6.506], [4.9, 7.649, 16.322], [4.248, 5.209, 7.8], [4.436, 1.539, 12.752], [1.56, 2.683, 10.019], [3.653, 5.548, 12.205], [1.736, 4.296, 13.518], [0.328, 7.123, 9.102], [5.467, 5.365, 10.334], [0.211, 0.269, 10.979], [2.424, 3.709, 10.901], [0.644, 3.569, 9.011], [4.739, 2.2, 7.856], [10.146, 8.079, 6.728], [4.772, 8.794, 7.117], [8.644, 5.342, 11.915], [6.522, 4.073, 8.191], [7.016, 1.912, 6.579], [3.622, 9.763, 9.296], [6.17, 6.789, 8.238], [7.312, 9.753, 10.996], [5.922, 2.996, 7.1], [5.887, 7.631, 6.865], [7.991, 0.559, 10.353], [8.675, 8.676, 7.212], [10.26, 1.317, 14.348], [8.685, 10.321, 7.261], [9.584, 9.11, 14.554], [0.257, 4.085, 6.403], [2.465, 3.141, 7.028], [10.108, 4.789, 12.272], [2.119, 8.528, 7.546], [7.323, 1.287, 9.027], [10.026, 3.853, 7.857], [3.101, 0.407, 6.96], [5.366, 3.873, 5.84], [5.24, 5.826, 11.92], [0.922, 7.451, 7.609], [7.365, 2.7, 12.352], [1.409, 3.987, 18.888], [9.201, 5.213, 8.257], [2.871, 4.13, 12.408], [5.742, 7.366, 12.144], [3.167, 1.871, 7.708], [7.318, 8.254, 6.374], [9.702, 2.358, 23.031], [8.347, 9.361, 24.492], [3.096, 5.857, 24.502], [8.346, 5.857, 24.493], [9.714, 5.856, 23.025], [7.045, 4.105, 24.131], [9.714, 9.359, 23.023], [9.441, 5.858, 20.864], [6.644, 4.123, 18.748], [9.336, 0.842, 18.951], [1.8, 7.607, 24.132], [7.051, 7.608, 24.123], [2.247, 1.931, 16.308], [8.288, 0.621, 22.541], [5.897, 2.36, 24.56], [0.186, 5.675, 18.975], [0.191, 2.421, 19.385], [3.038, 4.1, 22.55], [6.886, 2.346, 20.509], [1.792, 0.609, 24.139], [6.887, 5.877, 20.587], [4.132, 9.417, 20.908], [9.39, 4.074, 18.913], [1.132, 9.331, 17.195], [5.424, 9.314, 19.193], [0.644, 2.358, 24.561], [5.567, 4.105, 22.747], [5.459, 2.392, 18.938], [2.828, 4.075, 20.386], [4.462, 5.858, 23.029], [0.318, 4.105, 22.748], [5.906, 5.863, 24.551], [6.646, 0.487, 18.827], [8.66, 9.415, 17.339], [3.051, 7.61, 22.547], [5.566, 0.612, 22.747], [4.45, 2.359, 23.038], [1.325, 0.799, 18.869], [2.757, 0.602, 20.371], [4.198, 7.619, 19.016], [5.908, 9.356, 24.553], [6.735, 9.592, 13.825], [5.577, 7.609, 22.735], [6.864, 9.291, 20.673], [7.045, 0.61, 24.13], [4.152, 2.283, 20.744], [4.462, 9.359, 23.031], [7.986, 4.119, 20.383], [3.088, 2.36, 24.52], [10.473, 9.648, 18.801], [8.289, 4.099, 22.543], [5.414, 5.772, 19.071], [0.655, 5.861, 24.555], [1.675, 6.032, 20.303], [3.096, 9.361, 24.503], [4.177, 5.79, 20.872], [0.318, 0.612, 22.748], [3.037, 0.621, 22.552], [2.872, 7.631, 20.495], [1.639, 2.359, 20.816], [1.793, 4.105, 24.138], [8.338, 2.36, 24.51], [8.126, 6.558, 16.275], [0.329, 7.608, 22.738], [0.825, 6.44, 17.272], [8.302, 7.61, 22.538], [7.982, 0.586, 20.445], [8.118, 7.57, 20.474], [9.399, 2.402, 20.953], [0.654, 9.355, 24.554], [6.865, 7.6, 18.746], [3.446, 8.124, 15.707], [9.26, 2.605, 14.88], [9.917, 4.223, 14.881], [1.571, 9.837, 14.466], [8.034, 8.616, 12.714], [0.96, 7.81, 15.682], [5.59, 1.85, 16.961], [0.546, 6.517, 14.098], [7.201, 0.519, 16.532], [3.709, 2.928, 13.064], [1.613, 9.141, 20.114], [6.968, 5.441, 14.983], [5.197, 6.215, 17.038], [8.187, 7.751, 17.538], [5.72, 7.363, 14.909], [9.467, 7.502, 18.842], [9.417, 9.383, 20.777], [4.044, 0.446, 18.798], [10.18, 10.13, 12.385], [5.469, 9.061, 17.026], [8.194, 6.3, 13.17], [1.475, 9.895, 10.578], [2.993, 0.311, 16.389], [4.585, 8.788, 13.479]]}, "structure_after_r2SCAN": {"cell_angstrom": [10.5, 10.5, 30.0], "elements": "O Si O O O O Si O O O Si O O O Si O O Si O Si O Si O O O Si O Si Si O Si Si O O O O Si O O O O O Si O O O O O Si Si Si Si O O O O O O O O Si O O Si Si Si O O Si O Si O Hf O O O Hf Hf Hf O O O Hf Hf O O O Hf Hf O O Hf O O O O Hf O O Hf Hf Hf O O O O O O Hf O Hf O O O O O Hf O Hf Hf O Hf O Hf O O O O O O Hf O Hf O O O O O Hf Hf O O O O Al O O Ce Ce O O Ce O O Ce O Al O O O O O O O O Ce Ce", "tags": "10101111011001011011101010001011110111000010000100101010010000010110110022222221112212211212111112211222112221112121212121212121221122121211121111111111111111111111111", "positions_angstrom": [[8.216, 1.578, 11.516], [9.276, 6.598, 9.156], [0.656, 1.782, 11.03], [2.996, 5.014, 5.439], [7.982, 2.022, 16.183], [3.754, 3.981, 18.547], [0.141, 4.764, 13.659], [7.605, 2.949, 13.741], [1.563, 6.036, 7.17], [8.717, 6.342, 10.651], [-0.1, 10.198, 13.888], [9.256, 2.443, 7.724], [2.486, 1.594, 9.164], [9.484, 0.123, 9.819], [8.118, 1.306, 7.613], [5.73, 4.908, 13.052], [7.514, 4.041, 11.344], [5.619, 5.34, 8.71], [3.26, 8.555, 11.69], [2.975, 9.833, 10.741], [5.788, 1.949, 12.075], [3.418, 9.474, 7.693], [3.611, 0.581, 11.591], [8.483, 7.932, 8.638], [4.397, 0.535, 14.034], [4.455, 5.193, 6.142], [5.246, 6.572, 5.78], [1.819, 4.564, 6.506], [4.655, 7.507, 16.003], [4.248, 5.209, 7.8], [4.365, 1.505, 12.716], [1.544, 2.665, 10.0], [3.52, 5.563, 12.198], [1.62, 4.186, 13.453], [0.328, 7.123, 9.102], [5.355, 5.351, 10.301], [0.161, 0.252, 10.898], [2.414, 3.688, 10.869], [0.644, 3.569, 9.011], [4.739, 2.2, 7.856], [10.146, 8.079, 6.728], [4.772, 8.794, 7.117], [8.528, 5.21, 11.819], [6.522, 4.073, 8.191], [7.016, 1.912, 6.579], [3.622, 9.763, 9.296], [6.17, 6.789, 8.238], [7.32, 9.671, 10.94], [5.922, 2.996, 7.1], [5.887, 7.631, 6.865], [7.967, 0.508, 10.32], [8.675, 8.676, 7.212], [9.849, 1.094, 14.405], [8.685, 10.321, 7.261], [9.513, 8.879, 14.309], [0.257, 4.085, 6.403], [2.465, 3.141, 7.028], [9.924, 4.518, 12.199], [2.119, 8.528, 7.546], [7.323, 1.287, 9.027], [10.026, 3.853, 7.857], [3.101, 0.407, 6.96], [5.366, 3.873, 5.84], [5.097, 5.832, 11.845], [0.922, 7.451, 7.609], [7.233, 2.664, 12.193], [0.997, 3.878, 18.537], [9.201, 5.213, 8.257], [2.798, 4.109, 12.382], [5.652, 7.354, 12.046], [3.167, 1.871, 7.708], [7.318, 8.254, 6.374], [9.246, 2.239, 22.655], [7.891, 9.243, 24.116], [2.64, 5.739, 24.126], [7.891, 5.738, 24.117], [9.259, 5.738, 22.649], [6.589, 3.986, 23.755], [9.259, 9.24, 22.647], [9.011, 5.744, 20.476], [6.231, 3.999, 18.383], [8.963, 0.716, 18.614], [1.344, 7.488, 23.756], [6.596, 7.489, 23.747], [1.887, 2.084, 16.076], [7.832, 0.503, 22.166], [5.441, 2.241, 24.184], [-0.212, 5.557, 18.615], [-0.222, 2.308, 19.009], [2.583, 3.981, 22.175], [6.464, 2.227, 20.151], [1.336, 0.491, 23.763], [6.467, 5.773, 20.214], [3.707, 9.287, 20.536], [8.977, 3.964, 18.529], [0.814, 9.218, 16.865], [5.035, 9.204, 18.853], [0.188, 2.239, 24.185], [5.112, 3.986, 22.371], [5.036, 2.278, 18.626], [2.393, 3.965, 20.021], [4.006, 5.739, 22.653], [-0.137, 3.986, 22.372], [5.451, 5.744, 24.175], [6.248, 0.372, 18.453], [8.267, 9.357, 16.947], [2.595, 7.491, 22.171], [5.11, 0.493, 22.371], [3.994, 2.24, 22.662], [0.96, 0.711, 18.454], [2.322, 0.479, 20.012], [3.814, 7.495, 18.641], [5.452, 9.237, 24.177], [6.654, 9.553, 13.758], [5.121, 7.49, 22.359], [6.445, 9.178, 20.325], [6.589, 0.492, 23.754], [3.719, 2.168, 20.377], [4.006, 9.241, 22.655], [7.576, 4.001, 20.001], [2.632, 2.242, 24.144], [10.09, 9.535, 18.415], [7.833, 3.98, 22.167], [5.005, 5.645, 18.752], [0.199, 5.742, 24.18], [1.251, 5.923, 19.954], [2.64, 9.242, 24.127], [3.742, 5.687, 20.506], [-0.138, 0.493, 22.372], [2.581, 0.503, 22.176], [2.458, 7.518, 20.116], [1.204, 2.234, 20.449], [1.338, 3.986, 23.762], [7.883, 2.241, 24.135], [7.933, 6.401, 16.052], [-0.127, 7.49, 22.362], [0.568, 6.324, 16.986], [7.846, 7.491, 22.162], [7.579, 0.472, 20.07], [7.729, 7.469, 20.104], [8.966, 2.3, 20.572], [0.198, 9.236, 24.178], [6.517, 7.523, 18.369], [3.244, 7.895, 15.267], [8.971, 2.505, 14.814], [9.816, 4.019, 14.82], [1.442, 9.89, 14.275], [7.938, 8.452, 12.644], [0.883, 7.652, 15.398], [5.061, 1.707, 16.641], [0.289, 6.352, 13.87], [6.716, 0.432, 16.132], [3.653, 2.898, 13.025], [1.203, 9.043, 19.746], [6.734, 5.266, 14.854], [4.9, 6.062, 16.7], [7.864, 7.696, 17.197], [5.625, 7.289, 14.686], [9.132, 7.443, 18.486], [8.994, 9.267, 20.412], [3.646, 0.328, 18.468], [10.07, 10.114, 12.268], [5.094, 8.957, 16.692], [8.03, 6.122, 13.077], [1.394, 9.844, 10.479], [2.602, 0.457, 16.189], [4.481, 8.82, 13.34]]}, "run_times": ["melt and quench of 2 cells with the learned potential PET-MAD, 64 runs (167 atoms): 2,063 to 5,557 s each on 4 vCPUs (AMD EPYC, Intel Xeon).", "r²SCAN relaxation, 128 runs (167 atoms): 404 to 10,695 s each on 16 vCPUs (AMD EPYC, Intel Xeon).", "HSE06 single point, 3 runs (167 atoms): 471 to 1,102 s each on 16 vCPUs (AMD EPYC, Intel Xeon)."]}